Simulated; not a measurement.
{"material": "amorphous SiO₂/largely crystalline HfO₂ with an oxide layer of 75% Tc and 25% Be", "family": "dipole layers between amorphous silica and largely crystalline hafnia", "design": {"dopant": "Be", "codopant": "Tc", "share": 75}, "added_cations_1e14_per_cm2": {"Be": 1.81, "Tc": 5.44}, "method": "Learned potentials made this structure. NEP89 quenched the two films, and PET-MAD relaxed them, and then, with every mass set to 25 u, melted the middle of the stack at 5000 K, held it at 3200 K for 4.5 ps, cooled it to 1400 K in 9 ps and then to 100 K, and relaxed it. r²SCAN at 500 eV (PAW, Γ point, dipole correction) then relaxed it for up to 12 steps, towards 0.12 eV/Å. Atoms tagged 0 stayed where the potentials put them, and those tagged 2 moved as one body. The undoped stacks' and crystalline oxides' values were calculated beforehand in the DFT code, with the same PAW files. A threshold shift is the vacuum step of a blank, which is the same stack with a layer of HfO₂, less this stack's. In trials with Tc alone, no chain of bonds joined the silica to the hafnia in 8 of 11 cells. The shift of such a cell is that of two separate faces with the oxide between them, and not of a bonded gate stack.", "check_against_measurements": "This method missed its check: for six elements, differences between mean shifts were 0.32 V off, where 0.25 was allowed and predicting no change gives 0.44. That supports a large change's direction, and not its size. The other quantities are unchecked. No measured shift was compared for Be. No measured shift was compared for Tc.", "limits": "There is no silicon channel, gate metal or fixed charge, and the layer was put at the interface by hand. The potentials have no explicit long-range electrostatics. PET-MAD's energies favour large dipoles more than r²SCAN's do, so it probably exaggerates differences between layers. The slab's free faces can set its gap. The melt's height is fixed by an assumed volume for each oxide, which the added thickness mostly repeats.", "note": "This is one small glass. Its step scatters from glass to glass by 0.6 to 1.2 V, depending on the layer, so only the mean of many is a prediction. A state's shares are as the DFT code divides it among the atoms, and another division would give other shares.", "zero_of_the_shifts": "The blank only adds HfO₂ to HfO₂, which should shift nothing, yet its vacuum step lies 0.26 ± 0.05 V from that of the stack with no layer, for an unknown cause. So the zero of these shifts is unsure by about that much, and those from the blank were mostly more negative than the measured ones.", "left_out_of_the_mean_because": "the gap was under 0.2 eV", "r2SCAN": {"vacuum_step_hafnia_less_silica_eV": -2.19, "slab_gap_eV": 0.019, "highest_filled_state_shares": {"O": 0.95, "Si": 0.04, "Hf": 0.0, "Be": 0.0, "Tc": 0.01}, "lowest_empty_state_shares": {"O": 0.43, "Si": 0.0, "Hf": 0.04, "Be": 0.0, "Tc": 0.53}, "threshold_shift_V": 1.643, "largest_force_left_eV_per_angstrom": 0.088, "dopants": {"Be": {"effective_coordination_number": 2.79, "oxygen_bond_angstrom": 1.529, "share_of_its_oxygens_on_Si": 0.2, "share_of_its_oxygens_on_Hf": 0.6}, "Tc": {"effective_coordination_number": 3.98, "oxygen_bond_angstrom": 1.73, "share_of_its_oxygens_on_Si": 0.0, "share_of_its_oxygens_on_Hf": 0.6}}, "Si_O_Si_bridges": 47, "oxygens_on_one_Si": 2, "O_O_bonds": 0}, "structure_from_the_learned_potentials": {"cell_angstrom": [10.5, 10.5, 31.0], "elements": "O O Si Si O O O O O Si O O O Si Si Si O O Si O Si O O Si O Si O Si O O O O O O O Si Si O Si O Si Si Si O O O Si Si O Si O O O O Si O O Si O O O O O O Si O O O O O Si O Hf O O O O Hf Hf Hf O O O O O Hf O Hf O Hf O O O O Hf Hf O O Hf O O O Hf Hf Hf O O O O Hf O O Hf O O Hf Hf O O O O O O O O Hf O Hf O O O O Hf O O O Hf Hf O Hf O O Hf O O O Be O O O Tc Tc Tc Tc O O O O O Tc O O O Be O O O O O Tc O O O O O", "tags": "0101110001010011111010110011101101100000001000010100000110111011010100112212122211112121211122221212111212221122211211221221111211121221222112121111111111111111111111111111111", "positions_angstrom": [[4.548, 9.423, 6.144], [9.806, 3.45, 9.237], [1.286, 8.733, 8.753], [0.522, 2.44, 9.643], [4.188, 1.75, 12.78], [3.721, 0.601, 10.461], [8.358, 1.677, 8.315], [8.595, 7.397, 7.608], [8.01, 4.345, 7.42], [4.212, 6.319, 10.124], [7.079, 8.586, 5.655], [0.254, 1.358, 10.8], [4.397, 6.359, 8.531], [4.321, 5.8, 7.035], [4.542, 7.93, 12.456], [3.674, 0.345, 12.087], [8.942, 8.618, 9.957], [7.851, 5.146, 12.069], [9.261, 5.797, 11.467], [0.946, 1.65, 8.297], [9.361, 7.341, 9.045], [2.76, 8.645, 8.066], [5.973, 1.366, 9.546], [4.19, 3.285, 12.196], [8.089, 6.135, 5.428], [7.242, 4.876, 6.075], [7.489, 9.24, 12.127], [4.409, 1.815, 9.636], [4.528, 9.574, 12.639], [6.336, 0.711, 5.173], [4.246, 7.764, 10.851], [2.739, 5.729, 10.529], [6.229, 2.314, 7.212], [5.859, 6.94, 12.768], [2.713, 3.993, 12.452], [0.662, 1.818, 6.686], [0.393, 9.435, 6.079], [3.767, 2.085, 8.146], [6.037, 2.273, 5.614], [2.039, 2.406, 6.11], [8.977, 3.139, 7.884], [6.831, 1.205, 8.212], [0.839, 10.44, 11.347], [0.237, 0.528, 5.78], [6.647, 10.227, 7.592], [4.456, 2.57, 5.474], [3.451, 2.866, 6.729], [8.892, 8.729, 11.62], [1.895, 8.942, 5.637], [1.79, 4.615, 11.232], [9.952, 2.892, 6.601], [6.951, 3.549, 5.103], [3.434, 4.455, 7.011], [9.718, 8.455, 5.485], [8.378, 7.651, 6.02], [4.369, 3.131, 10.575], [1.678, 3.432, 10.131], [3.227, 8.516, 6.492], [10.139, 9.686, 12.078], [0.244, 5.046, 11.679], [2.078, 0.143, 12.377], [3.613, 6.975, 6.164], [5.407, 4.213, 12.779], [5.566, 5.548, 10.608], [6.135, 9.835, 6.094], [8.978, 5.998, 9.87], [0.512, 7.299, 8.93], [9.389, 7.245, 12.169], [0.296, 9.447, 7.692], [5.799, 5.492, 6.469], [6.227, 5.483, 12.096], [1.387, 9.538, 10.119], [1.487, 0.139, 24.368], [5.322, 8.893, 23.888], [7.955, 4.82, 20.8], [0.119, 0.143, 25.84], [1.203, 8.501, 21.233], [9.324, 1.889, 25.468], [1.486, 7.139, 24.366], [9.324, 8.887, 25.47], [6.324, 7.287, 22.274], [9.232, 0.457, 21.556], [6.586, 3.057, 22.138], [2.284, 6.126, 15.651], [5.367, 7.142, 25.846], [9.804, 0.455, 18.6], [8.179, 0.139, 25.896], [1.07, 5.111, 16.922], [2.599, 1.889, 24.084], [7.344, 6.828, 20.637], [4.133, 7.394, 17.219], [9.36, 2.786, 20.464], [0.12, 7.142, 25.841], [8.179, 3.64, 25.895], [4.071, 8.888, 25.471], [6.736, 7.139, 24.372], [6.689, 0.159, 22.248], [0.072, 5.395, 23.883], [4.714, 2.269, 21.891], [7.847, 1.889, 24.084], [6.133, 0.44, 16.432], [3.579, 1.751, 17.656], [4.818, 8.218, 18.825], [1.486, 3.639, 24.367], [5.45, 9.099, 21.798], [8.178, 7.138, 25.897], [5.367, 0.141, 25.845], [7.848, 5.39, 24.083], [5.718, 1.608, 20.295], [7.618, 1.634, 21.074], [7.85, 8.888, 24.084], [5.368, 3.641, 25.847], [4.071, 5.389, 25.473], [3.9, 8.428, 20.715], [1.461, 3.386, 22.235], [4.072, 1.888, 25.473], [5.695, 1.317, 18.335], [1.89, 8.647, 15.035], [0.072, 8.894, 23.884], [5.321, 5.394, 23.889], [8.916, 7.555, 21.602], [0.119, 3.64, 25.839], [2.926, 3.64, 25.895], [6.513, 8.632, 20.087], [0.98, 0.863, 19.807], [0.39, 1.963, 21.637], [3.933, 3.68, 20.774], [6.736, 0.138, 24.373], [3.96, 0.327, 21.73], [1.002, 6.31, 20.156], [7.811, 0.965, 19.032], [2.927, 0.139, 25.895], [2.466, 9.992, 20.656], [0.072, 1.894, 23.882], [2.6, 8.89, 24.08], [1.329, 0.226, 22.262], [9.323, 5.389, 25.469], [6.735, 3.64, 24.372], [5.32, 1.894, 23.889], [4.456, 4.597, 19.143], [9.807, 7.955, 15.542], [2.926, 7.139, 25.894], [9.949, 9.12, 21.91], [2.599, 5.39, 24.082], [8.843, 6.29, 19.047], [2.958, 5.095, 17.858], [2.56, 7.263, 14.578], [10.016, 2.472, 14.284], [2.202, 8.595, 18.923], [2.684, 0.827, 15.207], [8.981, 4.522, 19.343], [7.139, 9.503, 16.301], [0.723, 7.697, 19.276], [0.38, 9.247, 15.646], [6.53, 8.303, 17.375], [5.52, 3.311, 18.203], [9.828, 1.906, 17.101], [10.312, 10.445, 14.638], [0.635, 9.988, 17.267], [9.322, 2.925, 15.723], [9.774, 4.631, 15.993], [5.551, 6.211, 19.513], [0.538, 6.975, 17.652], [3.352, 6.248, 16.789], [9.901, 9.004, 19.493], [7.675, 2.76, 15.52], [4.581, 10.191, 18.73], [7.207, 8.949, 14.736], [0.174, 4.385, 18.724], [3.018, 2.218, 16.079], [3.396, 7.296, 13.382], [1.557, 3.231, 16.198], [8.05, 3.806, 18.16], [4.242, 3.08, 15.335], [8.701, 9.977, 16.909]]}, "structure_after_r2SCAN": {"cell_angstrom": [10.5, 10.5, 31.0], "elements": "O O Si Si O O O O O Si O O O Si Si Si O O Si O Si O O Si O Si O Si O O O O O O O Si Si O Si O Si Si Si O O O Si Si O Si O O O O Si O O Si O O O O O O Si O O O O O Si O Hf O O O O Hf Hf Hf O O O O O Hf O Hf O Hf O O O O Hf Hf O O Hf O O O Hf Hf Hf O O O O Hf O O Hf O O Hf Hf O O O O O O O O Hf O Hf O O O O Hf O O O Hf Hf O Hf O O Hf O O O Be O O O Tc Tc Tc Tc O O O O O Tc O O O Be O O O O O Tc O O O O O", "tags": "0101110001010011111010110011101101100000001000010100000110111011010100112212122211112121211122221212111212221122211211221221111211121221222112121111111111111111111111111111111", "positions_angstrom": [[4.548, 9.423, 6.144], [9.803, 3.449, 9.242], [1.286, 8.733, 8.753], [0.526, 2.448, 9.634], [4.208, 1.816, 12.767], [3.702, 0.67, 10.449], [8.358, 1.677, 8.315], [8.595, 7.397, 7.608], [8.01, 4.345, 7.42], [4.195, 6.364, 10.118], [7.079, 8.586, 5.655], [0.266, 1.366, 10.8], [4.397, 6.359, 8.531], [4.321, 5.8, 7.035], [4.515, 8.028, 12.46], [3.694, 0.416, 12.063], [8.971, 8.626, 9.971], [7.837, 5.231, 12.095], [9.265, 5.811, 11.46], [0.946, 1.65, 8.297], [9.365, 7.349, 9.036], [2.76, 8.645, 8.066], [5.981, 1.384, 9.552], [4.203, 3.34, 12.164], [8.089, 6.135, 5.428], [7.242, 4.876, 6.075], [7.555, 9.189, 12.19], [4.425, 1.857, 9.618], [4.601, 9.673, 12.58], [6.336, 0.711, 5.173], [4.19, 7.8, 10.872], [2.728, 5.759, 10.521], [6.229, 2.314, 7.212], [5.79, 6.99, 12.799], [2.721, 4.029, 12.429], [0.662, 1.818, 6.686], [0.393, 9.435, 6.079], [3.767, 2.085, 8.146], [6.037, 2.273, 5.614], [2.039, 2.406, 6.11], [8.977, 3.139, 7.884], [6.831, 1.205, 8.212], [0.868, 10.459, 11.339], [0.237, 0.528, 5.78], [6.647, 10.227, 7.592], [4.456, 2.57, 5.474], [3.451, 2.866, 6.729], [8.961, 8.73, 11.622], [1.895, 8.942, 5.637], [1.786, 4.634, 11.208], [9.952, 2.892, 6.601], [6.951, 3.549, 5.103], [3.434, 4.455, 7.011], [9.718, 8.455, 5.485], [8.378, 7.651, 6.02], [4.391, 3.185, 10.549], [1.681, 3.442, 10.125], [3.227, 8.516, 6.492], [10.175, 9.707, 12.109], [0.242, 5.056, 11.667], [2.108, 0.173, 12.37], [3.613, 6.975, 6.164], [5.418, 4.262, 12.758], [5.565, 5.63, 10.616], [6.135, 9.835, 6.094], [8.964, 6.019, 9.876], [0.512, 7.299, 8.93], [9.447, 7.254, 12.172], [0.296, 9.447, 7.692], [5.799, 5.492, 6.469], [6.212, 5.554, 12.1], [1.39, 9.531, 10.127], [1.313, 0.927, 24.422], [5.148, 9.681, 23.943], [7.681, 5.609, 20.856], [-0.056, 0.93, 25.895], [1.011, 9.299, 21.209], [9.15, 2.676, 25.522], [1.312, 7.927, 24.421], [9.15, 9.675, 25.525], [6.156, 8.08, 22.332], [9.045, 1.246, 21.689], [6.439, 3.809, 22.183], [2.099, 6.8, 15.759], [5.193, 7.93, 25.901], [9.663, 1.156, 18.531], [8.004, 0.926, 25.951], [0.894, 5.792, 17.03], [2.424, 2.677, 24.138], [7.161, 7.627, 20.702], [3.94, 8.066, 17.349], [9.156, 3.63, 20.608], [-0.055, 7.929, 25.896], [8.004, 4.427, 25.949], [3.897, 9.675, 25.526], [6.561, 7.927, 24.427], [6.478, 0.953, 22.302], [-0.103, 6.182, 23.938], [4.581, 3.014, 21.936], [7.672, 2.677, 24.139], [6.002, 1.181, 16.477], [3.526, 2.375, 17.379], [4.633, 8.976, 18.897], [1.312, 4.427, 24.422], [5.256, 9.889, 21.856], [8.004, 7.926, 25.952], [5.193, 0.928, 25.9], [7.673, 6.178, 24.138], [5.58, 2.363, 20.32], [7.465, 2.393, 21.109], [7.675, 9.676, 24.139], [5.193, 4.428, 25.901], [3.896, 6.176, 25.527], [3.701, 9.2, 20.768], [1.282, 4.158, 22.289], [3.897, 2.675, 25.528], [5.498, 2.072, 18.369], [1.89, 9.292, 14.987], [-0.102, 9.681, 23.939], [5.146, 6.181, 23.944], [8.751, 8.373, 21.635], [-0.056, 4.428, 25.894], [2.752, 4.428, 25.949], [6.324, 9.424, 20.151], [0.746, 1.627, 19.802], [0.202, 2.748, 21.709], [3.781, 4.438, 20.853], [6.562, 0.926, 24.428], [3.78, 1.102, 21.756], [0.954, 7.095, 20.154], [7.717, 1.707, 19.058], [2.752, 0.926, 25.95], [2.298, 10.783, 20.662], [-0.103, 2.682, 23.936], [2.426, 9.677, 24.135], [1.162, 1.004, 22.293], [9.149, 6.176, 25.524], [6.561, 4.427, 24.427], [5.146, 2.682, 23.943], [4.276, 5.388, 19.242], [9.759, 8.719, 15.437], [2.751, 7.926, 25.948], [9.797, 9.918, 21.967], [2.425, 6.177, 24.137], [8.696, 7.047, 19.135], [2.742, 5.798, 17.974], [2.469, 7.819, 14.606], [9.693, 3.241, 14.272], [2.019, 9.42, 18.908], [2.399, 1.634, 14.967], [8.779, 5.288, 19.453], [6.948, 10.214, 16.344], [0.576, 8.466, 19.276], [0.368, 9.975, 15.5], [6.338, 9.052, 17.454], [5.257, 4.055, 18.283], [9.562, 2.652, 17.051], [10.344, 11.157, 14.449], [0.5, 10.738, 17.129], [9.048, 3.72, 15.726], [9.59, 5.382, 16.052], [5.384, 7.008, 19.591], [0.308, 7.692, 17.691], [3.151, 6.932, 16.901], [9.726, 9.764, 19.449], [7.388, 3.664, 15.573], [4.373, 10.977, 18.82], [6.968, 9.628, 14.796], [-0.037, 5.099, 18.809], [2.827, 2.952, 15.902], [3.346, 7.579, 13.464], [1.375, 3.926, 16.26], [7.832, 4.594, 18.268], [3.971, 3.866, 15.103], [8.536, 10.65, 16.873]]}, "run_times": ["melt and quench of 2 cells with the learned potential PET-MAD, 64 runs (175 atoms): 2,237 to 7,540 s each on 4 vCPUs (AMD EPYC, Intel Xeon).", "r²SCAN relaxation, 126 runs (175 atoms): 213 to 1,659 s each on 16 vCPUs (AMD EPYC, Intel Xeon).", "HSE06 single point, 3 runs (175 atoms): 982 to 1,616 s each on 16 vCPUs (AMD EPYC, Intel Xeon)."]}